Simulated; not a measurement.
{"material": "amorphous SiO₂/largely crystalline HfO₂ with an oxide layer of 75% Ta and 25% Cs", "family": "dipole layers between amorphous silica and largely crystalline hafnia", "design": {"dopant": "Ta", "codopant": "Cs", "share": 25}, "added_cations_1e14_per_cm2": {"Cs": 1.81, "Ta": 5.44}, "method": "Learned potentials made this structure. NEP89 quenched the two films, and PET-MAD relaxed them, and then, with every mass set to 25 u, melted the middle of the stack at 5000 K, held it at 3200 K for 4.5 ps, cooled it to 1400 K in 9 ps and then to 100 K, and relaxed it. r²SCAN at 500 eV (PAW, Γ point, dipole correction) then relaxed it for up to 12 steps, towards 0.12 eV/Å. Atoms tagged 0 stayed where the potentials put them, and those tagged 2 moved as one body. The undoped stacks' and crystalline oxides' values were calculated beforehand in the DFT code, with the same PAW files. A threshold shift is the vacuum step of a blank, which is the same stack with a layer of HfO₂, less this stack's.", "check_against_measurements": "This method missed its check: for six elements, differences between mean shifts were 0.32 V off, where 0.25 was allowed and predicting no change gives 0.44. That supports a large change's direction, and not its size. The other quantities are unchecked. No measured shift was compared for Cs.", "limits": "There is no silicon channel, gate metal or fixed charge, and the layer was put at the interface by hand. The potentials have no explicit long-range electrostatics. PET-MAD's energies favour large dipoles more than r²SCAN's do, so it probably exaggerates differences between layers. The slab's free faces can set its gap. The melt's height is fixed by an assumed volume for each oxide, which the added thickness mostly repeats.", "note": "This is one small glass. Its step scatters from glass to glass by 0.6 to 1.2 V, depending on the layer, so only the mean of many is a prediction. A state's shares are as the DFT code divides it among the atoms, and another division would give other shares.", "zero_of_the_shifts": "The blank only adds HfO₂ to HfO₂, which should shift nothing, yet its vacuum step lies 0.26 ± 0.05 V from that of the stack with no layer, for an unknown cause. So the zero of these shifts is unsure by about that much, and those from the blank were mostly more negative than the measured ones.", "threshold_shift_of_all_cells_V": {"mean": -0.837, "standard_error": 0.093, "cells": 128, "mean_from_the_stack_with_no_layer": -0.572}, "r2SCAN": {"vacuum_step_hafnia_less_silica_eV": -1.488, "slab_gap_eV": 2.447, "highest_filled_state_shares": {"O": 0.95, "Si": 0.04, "Hf": 0.0, "Ta": 0.0, "Cs": 0.01}, "lowest_empty_state_shares": {"O": 0.37, "Si": 0.01, "Hf": 0.07, "Ta": 0.55, "Cs": 0.0}, "threshold_shift_V": 0.472, "largest_force_left_eV_per_angstrom": 0.188, "dopants": {"Cs": {"effective_coordination_number": 7.67, "oxygen_bond_angstrom": 3.302, "share_of_its_oxygens_on_Si": 0.89, "share_of_its_oxygens_on_Hf": 0.06}, "Ta": {"effective_coordination_number": 5.15, "oxygen_bond_angstrom": 1.951, "share_of_its_oxygens_on_Si": 0.37, "share_of_its_oxygens_on_Hf": 0.44}}, "Si_O_Si_bridges": 41, "oxygens_on_one_Si": 14, "O_O_bonds": 0}, "structure_from_the_learned_potentials": {"cell_angstrom": [10.5, 10.5, 30.0], "elements": "O Si O O O Si Si Si Si O O Si O O O O Si O O O O O O Si O Si O O O O O Si O O O O Si O O Si O O Si O Si Si O O O Si Si Si Si O Si Si O Si O O O Si Si O O O O O O O O O O Hf O O O Hf Hf Hf O O O Hf O O O O Hf Hf Hf Hf O Hf Hf O O O O O Hf Hf O O O Hf Hf Hf O O O O O O O Hf O O O O O O O Hf O O Hf Hf Hf O O Hf O O O O Hf O O O O O O Hf Ta Ta Ta O O O O O O Ta Ta O Cs Ta O O Cs O O O O O O O", "tags": "100111011111110000011000110101110111101010111000010100011101000001110001222211122121211111112122112221212221222211121112211212122111221122112212111111111111111111111111", "positions_angstrom": [[4.004, 3.508, 16.035], [4.524, 10.298, 5.877], [1.972, 4.996, 6.423], [3.56, 0.274, 9.849], [1.995, 8.031, 14.966], [2.294, 9.658, 14.491], [3.104, 3.962, 6.994], [0.752, 8.523, 12.217], [4.727, 1.238, 10.457], [0.863, 8.389, 10.573], [7.166, 7.645, 12.132], [6.865, 9.101, 12.88], [4.273, 2.645, 9.784], [6.732, 3.803, 10.745], [4.598, 0.019, 7.515], [3.506, 0.895, 5.214], [0.924, 6.164, 6.888], [7.426, 4.479, 6.27], [9.435, 8.549, 8.587], [1.866, 4.53, 17.312], [6.315, 1.148, 10.12], [1.912, 10.171, 6.819], [0.801, 6.593, 8.458], [9.848, 1.529, 6.222], [10.03, 9.434, 12.859], [8.021, 6.519, 11.31], [3.828, 8.836, 5.653], [8.257, 2.233, 11.817], [4.62, 3.964, 6.326], [0.845, 10.37, 15.171], [7.109, 6.161, 10.003], [10.407, 7.574, 9.497], [3.237, 8.404, 8.172], [6.625, 3.651, 13.534], [5.318, 9.6, 13.178], [2.78, 4.519, 11.175], [2.937, 3.326, 17.318], [7.57, 10.186, 7.471], [8.313, 5.127, 12.178], [2.565, 8.672, 6.697], [7.522, 10.262, 12.005], [9.697, 3.078, 6.628], [7.496, 3.673, 12.168], [4.639, 1.401, 12.047], [4.561, 0.579, 13.441], [2.15, 1.126, 6.097], [9.974, 0.565, 7.535], [9.91, 5.659, 6.505], [6.497, 2.114, 6.858], [3.418, 3.94, 9.918], [7.138, 0.727, 6.287], [7.715, 0.913, 10.914], [8.919, 4.444, 6.976], [8.658, 4.427, 8.595], [4.135, 9.626, 8.8], [7.249, 4.65, 9.454], [5.286, 8.946, 9.642], [0.738, 7.109, 14.578], [6.092, 4.233, 8.473], [8.365, 0.886, 14.894], [2.488, 2.455, 6.993], [8.942, 10.105, 8.353], [6.124, 3.7, 6.929], [1.508, 7.546, 6.214], [8.492, 1.073, 5.442], [0.615, 7.039, 12.934], [8.767, 0.368, 9.8], [9.436, 6.866, 10.602], [3.309, 4.565, 8.459], [6.03, 0.002, 5.341], [0.724, 1.404, 5.364], [2.077, 9.199, 12.817], [3.67, 2.632, 22.968], [5.42, 3.749, 23.249], [0.174, 5.159, 22.767], [5.414, 5.12, 24.718], [3.328, 6.705, 19.509], [7.29, 10.456, 20.65], [7.065, 5.238, 20.615], [7.173, 1.166, 24.359], [7.171, 10.409, 22.777], [9.003, 1.248, 20.823], [1.919, 10.369, 24.731], [5.612, 2.416, 19.186], [7.168, 7.883, 22.96], [5.424, 3.824, 20.858], [3.83, 9.213, 19.307], [1.93, 9.236, 21.036], [1.929, 8.228, 19.114], [3.74, 0.201, 20.694], [10.498, 5.325, 20.696], [0.682, 0.535, 17.362], [3.659, 5.16, 22.768], [9.132, 2.586, 19.281], [8.924, 3.747, 23.252], [8.917, 5.122, 24.719], [0.091, 9.53, 19.037], [5.386, 6.36, 21.014], [8.926, 10.37, 24.729], [5.421, 10.37, 24.732], [5.418, 9.0, 23.259], [3.714, 5.055, 20.515], [3.668, 10.408, 22.775], [5.505, 9.216, 21.156], [0.173, 2.632, 22.97], [3.664, 6.411, 24.353], [1.921, 3.75, 23.256], [0.394, 0.28, 20.718], [0.172, 10.41, 22.771], [0.167, 7.884, 22.963], [5.424, 2.312, 24.779], [1.913, 7.563, 24.782], [8.874, 3.951, 21.081], [8.629, 6.488, 20.604], [4.383, 0.996, 18.523], [3.672, 1.163, 24.359], [2.2, 9.762, 17.674], [0.456, 7.146, 20.121], [6.641, 2.539, 16.659], [1.923, 2.312, 24.786], [5.419, 7.56, 24.781], [5.551, 1.257, 20.813], [9.071, 4.542, 16.547], [7.166, 6.413, 24.348], [7.354, 3.906, 18.847], [7.163, 5.158, 22.763], [5.367, 7.812, 19.549], [8.919, 9.0, 23.255], [0.173, 1.161, 24.359], [0.387, 1.59, 19.131], [6.513, 6.208, 18.796], [9.123, 8.04, 19.368], [7.175, 2.634, 22.965], [8.914, 7.562, 24.78], [3.874, 3.646, 18.703], [1.872, 4.45, 21.032], [1.917, 9.0, 23.256], [3.666, 7.883, 22.969], [10.237, 4.456, 18.889], [2.15, 1.284, 20.909], [1.917, 5.12, 24.729], [8.922, 2.313, 24.786], [8.972, 9.227, 21.134], [0.167, 6.414, 24.353], [7.558, 5.279, 17.372], [5.719, 3.268, 15.248], [9.395, 9.626, 14.684], [0.975, 7.107, 17.654], [9.292, 1.934, 17.318], [0.679, 5.639, 15.24], [6.348, 5.089, 15.971], [9.901, 7.87, 15.141], [4.974, 8.108, 17.518], [7.828, 0.814, 16.682], [4.33, 9.816, 17.28], [7.356, 1.268, 18.916], [1.086, 3.041, 13.466], [0.25, 5.488, 17.15], [2.999, 0.592, 13.829], [5.323, 1.553, 14.506], [4.021, 7.225, 11.409], [9.211, 9.914, 16.759], [3.64, 9.686, 15.563], [8.862, 6.707, 17.746], [6.155, 10.407, 16.802], [7.233, 8.884, 19.282], [2.09, 1.973, 17.043], [7.646, 8.956, 14.278]]}, "structure_after_r2SCAN": {"cell_angstrom": [10.5, 10.5, 30.0], "elements": "O Si O O O Si Si Si Si O O Si O O O O Si O O O O O O Si O Si O O O O O Si O O O O Si O O Si O O Si O Si Si O O O Si Si Si Si O Si Si O Si O O O Si Si O O O O O O O O O O Hf O O O Hf Hf Hf O O O Hf O O O O Hf Hf Hf Hf O Hf Hf O O O O O Hf Hf O O O Hf Hf Hf O O O O O O O Hf O O O O O O O Hf O O Hf Hf Hf O O Hf O O O O Hf O O O O O O Hf Ta Ta Ta O O O O O O Ta Ta O Cs Ta O O Cs O O O O O O O", "tags": "100111011111110000011000110101110111101010111000010100011101000001110001222211122121211111112122112221212221222211121112211212122111221122112212111111111111111111111111", "positions_angstrom": [[4.593, 2.96, 15.972], [4.524, 10.298, 5.877], [1.972, 4.996, 6.423], [3.53, 0.325, 9.778], [2.438, 7.454, 14.78], [2.744, 9.104, 14.476], [3.104, 3.962, 6.994], [1.125, 8.23, 12.133], [4.738, 1.159, 10.5], [1.051, 8.315, 10.494], [7.338, 7.516, 12.072], [7.135, 8.926, 12.863], [4.376, 2.654, 9.906], [6.867, 3.698, 10.703], [4.598, 0.019, 7.515], [3.506, 0.895, 5.214], [0.924, 6.164, 6.888], [7.426, 4.479, 6.27], [9.435, 8.549, 8.587], [2.479, 3.853, 17.165], [6.355, 1.062, 10.307], [1.912, 10.171, 6.819], [0.801, 6.593, 8.458], [9.848, 1.529, 6.222], [10.394, 9.056, 12.832], [8.181, 6.414, 11.259], [3.828, 8.836, 5.653], [8.449, 2.137, 11.776], [4.62, 3.964, 6.326], [1.282, 9.706, 15.24], [7.186, 6.102, 10.008], [10.473, 7.595, 9.473], [3.237, 8.404, 8.172], [6.814, 3.489, 13.412], [5.574, 9.35, 13.068], [2.496, 4.261, 11.085], [3.57, 2.675, 17.244], [7.57, 10.186, 7.471], [8.502, 5.017, 12.095], [2.565, 8.672, 6.697], [7.809, 10.148, 12.072], [9.697, 3.078, 6.628], [7.701, 3.573, 12.072], [4.526, 1.172, 12.096], [4.82, 0.282, 13.42], [2.15, 1.126, 6.097], [9.974, 0.565, 7.535], [9.91, 5.659, 6.505], [6.497, 2.114, 6.858], [3.327, 3.815, 9.886], [7.138, 0.727, 6.287], [7.812, 0.813, 10.97], [8.919, 4.444, 6.976], [8.658, 4.427, 8.595], [4.135, 9.626, 8.8], [7.271, 4.606, 9.436], [5.27, 8.997, 9.679], [1.189, 6.55, 14.343], [6.092, 4.233, 8.473], [9.029, 0.399, 14.862], [2.488, 2.455, 6.993], [8.942, 10.105, 8.353], [6.124, 3.7, 6.929], [1.508, 7.546, 6.214], [8.492, 1.073, 5.442], [1.072, 6.678, 12.699], [8.805, 0.345, 9.79], [9.563, 6.844, 10.579], [3.309, 4.565, 8.459], [6.03, 0.002, 5.341], [0.724, 1.404, 5.364], [2.46, 8.894, 12.762], [4.41, 1.687, 22.795], [6.16, 2.804, 23.076], [0.913, 4.214, 22.594], [6.153, 4.175, 24.545], [4.038, 5.861, 19.274], [8.001, 9.568, 20.495], [7.788, 4.411, 20.461], [7.913, 0.221, 24.186], [7.911, 9.464, 22.604], [9.673, 0.344, 20.682], [2.659, 9.425, 24.558], [6.264, 1.572, 19.162], [7.907, 6.938, 22.787], [6.119, 2.969, 20.75], [4.537, 8.338, 19.111], [2.642, 8.334, 20.836], [2.624, 7.385, 18.914], [4.436, -0.698, 20.532], [11.231, 4.464, 20.505], [1.385, -0.114, 17.295], [4.398, 4.215, 22.594], [9.836, 1.771, 19.213], [9.664, 2.803, 23.079], [9.657, 4.178, 24.546], [0.734, 8.74, 18.847], [6.109, 5.524, 20.809], [9.665, 9.425, 24.556], [6.16, 9.426, 24.559], [6.158, 8.056, 23.086], [4.428, 4.244, 20.349], [4.407, 9.463, 22.602], [6.222, 8.306, 20.963], [0.912, 1.688, 22.797], [4.404, 5.466, 24.18], [2.661, 2.805, 23.083], [1.09, -0.605, 20.577], [0.912, 9.465, 22.598], [0.906, 6.939, 22.79], [6.164, 1.368, 24.605], [2.653, 6.618, 24.609], [9.635, 3.074, 20.939], [9.36, 5.621, 20.437], [4.968, 0.198, 18.554], [4.412, 0.218, 24.186], [2.871, 9.064, 17.615], [1.178, 6.291, 19.92], [7.422, 2.169, 16.472], [2.663, 1.368, 24.613], [6.158, 6.615, 24.608], [6.278, 0.37, 20.741], [9.744, 3.76, 16.246], [7.905, 5.468, 24.175], [8.039, 3.05, 18.798], [7.903, 4.214, 22.59], [6.097, 6.974, 19.303], [9.658, 8.056, 23.082], [0.912, 0.217, 24.186], [1.113, 0.835, 19.112], [7.245, 5.365, 18.607], [9.843, 7.178, 19.172], [7.914, 1.689, 22.792], [9.654, 6.618, 24.606], [4.551, 2.896, 18.599], [2.599, 3.608, 20.838], [2.656, 8.056, 23.083], [4.406, 6.939, 22.796], [10.882, 3.638, 18.708], [2.85, 0.364, 20.846], [2.657, 4.176, 24.556], [9.662, 1.368, 24.612], [9.693, 8.313, 20.963], [0.906, 5.47, 24.179], [8.211, 4.317, 17.206], [6.266, 2.833, 15.146], [9.767, 9.029, 14.651], [1.555, 6.416, 17.425], [10.022, 1.142, 17.255], [1.229, 5.064, 14.989], [6.947, 4.588, 15.883], [10.309, 7.229, 14.91], [5.77, 7.465, 17.269], [8.39, 0.223, 16.62], [4.947, 9.103, 17.131], [8.002, 0.482, 18.763], [1.255, 2.317, 13.203], [0.843, 4.777, 16.901], [3.368, 0.165, 14.092], [5.85, 1.161, 14.333], [4.328, 6.944, 11.212], [9.437, 9.124, 16.665], [4.167, 8.954, 15.452], [9.562, 5.761, 17.609], [6.602, 10.032, 16.617], [7.958, 8.044, 19.097], [2.795, 1.279, 17.009], [7.949, 8.625, 14.226]]}, "run_times": ["melt and quench of 2 cells with the learned potential PET-MAD, 64 runs (168 atoms): 2,110 to 6,771 s each on 4 vCPUs (AMD EPYC, Intel Xeon).", "r²SCAN relaxation, 128 runs (168 atoms): 144 to 1,174 s each on 16 vCPUs (AMD EPYC, Intel Xeon).", "HSE06 single point, 4 runs (168 atoms): 467 to 1,101 s each on 16 vCPUs (AMD EPYC)."]}